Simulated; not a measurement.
{"formula": "Sr5Cd3", "space_group": "I4/mcm", "property": "orbital make-up of the electronic states", "method": {"name": "r²SCAN, with Löwdin's projections of the states", "program": "our DFT code", "known_error": "In our tests on 61 crystals, our DFT code and VASP agreed within 0.05 eV on a centre and 1 point on a share nine times in ten, but another choice of orbitals often changes a share by 10 to 60% of itself, and typically moves a centre by 0.1 eV, or by 0.3 for an early metal's d and 0.7 for a metal's p."}, "notes": ["Our DFT code projects the states on free atoms' orbitals, made orthogonal by Löwdin's method, and our own script averages over energy, so counts and shares are approximate.", "The remaining notes are on the crystal's structure and ground state.", "r²SCAN can give a metal moments that are too large, or that the real one lacks, and can choose the wrong order."], "caution": "Some of these results are doubtful; see the notes after them.", "values": {"filled_shells": null, "shares_at_the_fermi_level_percent": null}, "structure": {"cell": {"a": 8.737, "c": 16.533}, "sites": [["Sr", "4c", 0, 0, 0], ["Sr", "16l", 0.1699, 0.6699, 0.1472], ["Cd", "4a", 0, 0, 0.25], ["Cd", "8h", 0.3798, 0.8798, 0]], "relaxed_in": "r²SCAN", "starting_structure": "a measured one from the Crystallography Open Database"}, "ground_state": {"method": "r²SCAN", "program": "our DFT code", "energy_above_hull_meV_per_atom": 3, "magnetic_order": "antiferromagnetic"}, "notes_on_the_results": {"notes": ["A run for this analysis departs from the ground state's: a moment differs by 0.24 μB. So one of the two isn't converged, or they are in different states. For that reason its figures, which follow, don't count as the crystal's values. Filled states per atom, of the shells that this analysis covers, with their centre, and in brackets their mean energies around the 10% and the 90% mark: Cd 4d, 10.0 electrons at −9.01 eV (−9.30 to −8.82). Energies are from the Fermi level, and states are counted down to −17 eV. A shell may have gaps between its marks, and a little weight in a distant band can pull either one far out.", "A run for this analysis departs from the ground state's: a moment differs by 0.24 μB. So one of the two isn't converged, or they are in different states. For that reason its figures, which follow, don't count as the crystal's values. States at the Fermi level, per eV and per atom of each element: Sr 4d 0.839 and Cd 4d 0.005. So the states there are 66% Sr 4d and 34% in other orbitals. The d shell of Sr is wide enough to take in part of its neighbours' states, so its share can be too high. All the states, of both spins, per eV and atom: 0.796 at the Fermi level. Below it they average 0.881 over 0.3 eV and 0.633 over 1.5 eV, and above it 1.215 and 0.991. Within 1.5 eV of the Fermi level, and averaged over about 0.1 eV, that density is highest (1.47) at the upper end of that range. It is lowest (0.30) at +1.00 eV."]}, "run_times": {"this_property": ["Our DFT code, r²SCAN single point with density of states, 8 runs (32 atoms, 294-point k-mesh for the density of states, spin-polarised): from 6.8 min (48 k-points) to 12 min (180 k-points) on 16 vCPUs (AMD EPYC), summing to 76 min.", "Of these, the runs added for the analysis of the shells (methods run: r²SCAN) used 10 vCPU-hours.", "Of these, the runs added for the analysis of the Fermi level (methods run: r²SCAN) used 10 vCPU-hours.", "A calculation may also rest on runs that weren't added for it."]}}